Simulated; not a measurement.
{"formula": "KOs2O6", "space_group": "Fd-3m", "property": "relaxed structure and ground state", "method": {"name": "PBE0", "program": "dft", "in_general": "The crystal is relaxed with density functional theory in a plane-wave PAW code, using PBE0, a hybrid functional with a quarter of exact exchange, with spin. DFT starts from a learned potential's guess (PET-MAD or PET-OMat) where that lies near the starting structure, and from the starting structure too where the guess goes far. A few collinear magnetic orders are tried wherever a moment survives, and the relaxation keeps the starting symmetry unless such an order lowers it. All this is at 0 K, for perfectly ordered crystals, without zero-point energy, spin–orbit coupling, a Hubbard U or long-range dispersion forces. Here r²SCAN relaxes each crystal first and searches its magnetic orders. PBE0 then relaxes it again on a coarser k-mesh, and its energy is corrected to the usual mesh by the change that r²SCAN shows between the two. In HSE06, where we tested it, that leaves an error of about 2 meV per atom in an insulator, and up to 20 in a metal. Where both functionals give a crystal no moments and a gap of over 0.15 eV, and r²SCAN shows that the coarser mesh displaces its structure, that is corrected in the same way."}, "notes": ["PBE0 began from r²SCAN's result, and ran on a coarser k-mesh. Its energy is corrected to the usual mesh by the change that r²SCAN shows between the two, which in a metal leaves it uncertain by 5 to 20 meV per atom."], "structure": {"origin_choice": 2, "cell": {"a": 10.074}, "sites": [["K", "8a", 0.125, 0.125, 0.125], ["Os", "16d", 0.5, 0.5, 0.5], ["O", "48f", 0.4335, 0.125, 0.125]], "relaxed_in": "PBE0", "starting_structure": "a measured one from the Crystallography Open Database", "before_relaxation": {"space_group": "Fd-3m", "origin_choice": 2, "cell": {"a": 10.086}, "sites": [["K", "8a", 0.125, 0.125, 0.125], ["Os", "16d", 0.5, 0.5, 0.5], ["O", "48f", 0.436, 0.125, 0.125]]}}, "values": {"volume_Å3_per_atom": 14.2, "density_g_per_cm3": 6.7, "formation_energy_eV_per_atom": -1.089, "band_gap_eV": 0.0, "magnetic_order": "ferrimagnetic", "net_spin_moment_μB_per_formula_unit": 0.13, "largest_atomic_spin_moment_μB": 1.0}, "measured": ["Measured at an unlisted temperature: a = 10.086 Å (Journal of Solid State Chemistry 179, 336, 2006; COD 1529026). The relaxed volume is 0.4% smaller. In the measured cell, the relaxed fractional coordinates put every atom within 0.03 Å of its measured place."], "notes_on_the_results": {"notes": ["Relaxed KOs₂O₆: space group Fd-3m, 18 atoms in the primitive cell, 14.20 Å³ per atom, 6.70 g/cm³", "Neighbours: K has 18 O (6 at 3.11 and 12 at 3.61 Å). Os has 6 O at 1.90 Å [OsO₆ octahedron]. O has 2 Os at 1.90 Å (139° apart) and 3 K (1 at 3.11 and 2 at 3.61 Å). The shortest Os–Os distance is 3.56 Å.", "Formation energy: −1.089 eV per atom, from bcc K (space group Im-3m), hcp Os (space group P6_3/mmc) and O₂ molecules.", "Magnetism: undecided, since PBE0 can't rank its best parallel and opposed orders. The results here are for the one that is ferrimagnetic, with a net moment of 0.13 μB per formula unit (μ₀M = 0.011 T). Spins are opposed in 2/3 of the Os–Os pairs at 3.56 Å. The moments within atomic spheres, whose radii are about 0.4 of each atom's shortest bond and so grow with it, are Os 1.00 and −0.94; O 0.10 and −0.02 μB. r²SCAN searched the magnetic orders from six collinear starts, and its best with opposed spins was then relaxed in PBE0, as were parallel spins. In PBE0 it lies 44 meV per Os below them, give or take 90 on these k-meshes, which is too little to rank them. The order that can't be ranked against this one has a net moment. In r²SCAN itself, the best order with opposed spins lies 57 meV per Os below parallel spins.", "This order shifts atoms by up to 0.09 Å, which is averaged out in the structure above. Before that averaging, Os has 6 O (2 at 1.89, 2 at 1.90 and 2 at 1.92 Å).", "r²SCAN had relaxed the crystal to 14.26 Å³ per atom.", "Band gap (PBE0): none, so it is a metal. The run keeps the crystal's symmetry, so it would miss a gap that needs orbitals or charges to order."], "on_the_method": {"caveats": ["Its ground state is ferrimagnetic by opposed spins, unequal in size or number, on sites that are all alike in the starting structure."]}}, "run_times": {"this_calculation": ["r²SCAN single point, 11 runs: from 6 s (18 atoms, 4×4×4 k-mesh, light settings) to 37 s (36 atoms, 16 k-points, spin-polarised) on 4 vCPUs (AMD EPYC), summing to 3.2 min.", "r²SCAN single point, 10 runs (36 atoms, spin-polarised): from 8 s (32 k-points, light settings) to 3.6 min (245 k-points) on 16 vCPUs, summing to 8.8 min.", "r²SCAN relaxation, 7 runs: from 7 s (18 atoms, 6×6×6 k-mesh, spin-polarised, 4 steps) to 1.7 min (36 atoms, 72 k-points, spin-polarised, 7 steps) on 16 vCPUs, summing to 5.0 min.", "r²SCAN single point (36 atoms, 32 k-points, spin-polarised, light settings): 3.7 min on 16 vCPUs (Intel Xeon).", "r²SCAN+U single point, 16 runs (18 atoms): from 4 s (4×4×4 k-mesh, light settings) to 19 s (4×4×4 k-mesh, spin-polarised) on 4 vCPUs (AMD EPYC), summing to 2.7 min.", "r²SCAN+U single point, 4 runs (spin-polarised): from 8 s to 24 s (both of those: 18 atoms, 7×7×7 k-mesh) on 16 vCPUs (Intel Xeon), summing to 61 s.", "r²SCAN+U search for the lowest filling of the orbitals, 2 runs (18 atoms, 2×2×2 k-mesh, spin-polarised, light settings): 8 to 78 s each on 4 vCPUs (AMD EPYC).", "PBE0 single point, 5 runs (36 atoms, 16 k-points, spin-polarised): 4.4 to 34 min each on 32 vCPUs, summing to 95 min.", "PBE0 single point, 2 runs (36 atoms, 16 k-points): 5.2 to 6.9 min each on 16 vCPUs (Intel Xeon).", "PBEsol+U single point, 10 runs (36 atoms, 4 k-points, spin-polarised): 7 to 12 s each on 4 vCPUs (AMD EPYC), summing to 94 s.", "PBEsol+U search for the lowest filling of the orbitals, 2 runs (36 atoms, 4 k-points, spin-polarised, light settings): 64 s to 4.0 min each on 4 vCPUs (AMD EPYC).", "PBE0 relaxation, 2 runs (36 atoms, 16 k-points, spin-polarised): 17 min (5 steps) and 29 min (6 steps) on 32 vCPUs (AMD EPYC).", "Together these used 84 vCPU-hours."]}}